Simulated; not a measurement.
{"formula": "CdZnO2", "space_group": "Pna2_1", "property": "surface energy and band edges", "of": {"face": "(1 1 0)", "terminations": ["CdO, with CdO at 0.34 Å beneath it as cut", "Cd, with O at 0.14 Å beneath it as cut"]}, "method": {"name": "r²SCAN on a slab, with HSE06 for the band edges that are marked so", "program": "dft", "known_error": "In our tests on ten faces, ionisation energies were on average 0.4 eV off in HSE06 and 0.8 in r²SCAN, and up to 1.1 and 1.7 too low (MgO), and seven faces' affinities 0.3 and 0.4 eV off on average, and up to 0.9 and 1.2; the surface energy is untested."}, "notes": ["The cut breaks 8.1 Cd–O (2.19 to 2.20 Å) and 4.0 Zn–O (1.97 to 1.98 Å) bonds per nm², for the two new faces together.", "The slab's two sides differ, so its energy and stress are their means, and any pair of numbers is in the order of the terminations.", "The slab is bare and stoichiometric. A learned potential (PET-OMat) chose its cut and starting positions, from which r²SCAN relaxed it, with its middle held. A reconstruction may have been missed.", "The remaining notes are on the crystal's structure and ground state.", "The gap of an oxide of Zn, Cd, In or tetravalent Sn in r²SCAN is often half the real one."], "caution": "The crystal's structure or ground state is in some doubt; see the notes after the results.", "structure": {"cell": {"a": 5.896, "b": 6.891, "c": 5.452}, "sites": [["Cd", "4a", 0.0898, 0.1229, 0], ["Zn", "4a", 0.0765, 0.6266, 0.0028], ["O", "4a", 0.0614, 0.6076, 0.3634], ["O", "4a", 0.1004, 0.1423, 0.4069]], "relaxed_in": "r²SCAN", "starting_structure": "a calculated one from the Alexandria database", "slab": {"atoms": 80, "thickness_A": 22.4, "surface_cell": {"a": 5.45, "b": 9.07, "gamma": 90.0}}}, "values": {"mean_surface_energy_J_per_m2": 1.03, "ionisation_energy_eV": [5.57, 5.82], "electron_affinity_eV": [5.09, 5.34], "ionisation_energy_hse06_eV": [6.27, 6.57], "electron_affinity_hse06_eV": [4.67, 4.97], "mean_tensile_surface_stress_averaged_over_directions_N_per_m": -0.4, "outer_atoms_move_out_from_slab_middle_A": [{"O": -0.01, "Cd": -0.21}, {"Cd": -0.17}]}, "ground_state": {"method": "r²SCAN", "program": "dft", "energy_above_hull_meV_per_atom": 41, "magnetic_order": "none"}, "notes_on_the_results": {"notes": ["Another cut of this face gives 1.05 J/m², as the mean of its two sides.", "The remaining notes are on the crystal's structure and ground state.", "Learned potentials relaxed some other structures of this formula and put them higher, and DFT didn't calculate them, so one may still be lower."]}, "run_times": {"this_property": ["The learned potential PET-OMat, first guess at the structure, which DFT may not use (16 atoms): 6 s on 4 vCPUs (AMD EPYC).", "The learned potential PET-OMat, screening and relaxations of candidate slabs, 3 runs (at most 128 atoms): from 63 s (1 face) to 11 min (13 faces) on 16 vCPUs (AMD EPYC), summing to 14 min.", "r²SCAN relaxation in a fixed cell, 8 runs (cell with vacuum): from 21 s (32 atoms, 20 k-points, 3 steps) to 2.3 min (80 atoms, 15 k-points, 6 steps) on 16 vCPUs (AMD EPYC), summing to 7.2 min.", "r²SCAN single point, 12 runs (cell with vacuum): from 15 s (48 atoms, 6 k-points) to 2.0 min (80 atoms, 24 k-points) on 16 vCPUs (AMD EPYC), summing to 11 min.", "r²SCAN single point, 5 runs: from 27 s (16 atoms, 150 k-points) to 32 s (16 atoms, 192 k-points) on 4 vCPUs (AMD EPYC), summing to 2.5 min.", "r²SCAN single point with band energies, 4 runs (cell with vacuum): from 73 s (48 atoms, 30 k-points, bands at 29 k-points) to 3.1 min (80 atoms, 24 k-points, bands at 22 k-points) on 16 vCPUs (AMD EPYC), summing to 8.7 min.", "r²SCAN single point with band energies, 2 runs (16 atoms, bands at 1 k-point): 18 s (90 k-points) and 22 s (108 k-points) on 4 vCPUs (AMD EPYC).", "HSE06 single point, 5 runs: from 26 s (16 atoms, 90 k-points) to 95 s (48 atoms, 6 k-points, cell with vacuum) on 16 vCPUs (AMD EPYC), summing to 5.6 min.", "Together these used 13 vCPU-hours.", "These runs were for 4 cuts of its faces together."]}}